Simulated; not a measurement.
{"series": "elimination from an adsorbed fragment, as the cover of the other sites changes (reaction: SnH₂* → Sn* + H₂(g); crystal: Ge; face: (001)-2×1; bridging the two atoms of one dimer (Ge and Ge))", "what_changes": "the cover of the other sites", "about": "These values are gathered from the members' own records, and the series may have further members that aren't given here. A pair of members is compared in the methods that have both. The methods disagree on it if two put it in opposite orders, each by more than any stated margin, and it's otherwise too close to tell if one is within that margin. Signs are counted likewise. A percentage is null where the mean size is within the margin. Agreement between methods doesn't show that they're right.", "quantities": [{"quantity": "the reaction energy, in eV", "methods_and_checks": [{"for": ["H"], "about": "Plane-wave PAW DFT on slabs in the DFT code, with no zero-point terms. A learned potential proposed the structures, r²SCAN+rVV10 converged them, and any other method is a single point on those. This sort of step hasn't been checked against measurements. Where 17 of our saddles' energies from the gas were set against experiments, mostly for small molecules on silicon and metals, r²SCAN+rVV10 was off by 0.38 eV on average (70% of their mean size), and too low in 16. On the same structures the error was 0.30 eV (55%) in rev-vdW-DF2, 0.28 eV (51%) in RPBE. RPBE has no dispersion term, so can put a state that dispersion binds, as it does a large adsorbed molecule, far too high. The methods' agreement is therefore also counted without it. A value “on a cluster” is a hybrid's on the slab, corrected to the named method on a cluster that is cut from it, and so isn't independent of that hybrid's."}, {"for": ["none"], "about": "Plane-wave PAW DFT on slabs in the DFT code, with no zero-point terms. A learned potential proposed the structures, r²SCAN+rVV10 converged them, and any other method is a single point on those. This sort of step hasn't been checked against measurements. Where 17 of our saddles' energies from the gas were set against experiments, mostly for small molecules on silicon and metals, r²SCAN+rVV10 was off by 0.38 eV on average (70% of their mean size), and too low in 16. On the same structures the error was 0.30 eV (55%) in rev-vdW-DF2, 0.28 eV (51%) in RPBE. RPBE has no dispersion term, so can put a state that dispersion binds, as it does a large adsorbed molecule, far too high. The methods' agreement is therefore also counted without it."}], "members": [{"member": "H", "note": "Its own record lists a doubt.", "r²SCAN+rVV10": 0.19, "HSE06-D3(BJ)": 0.18, "rev-vdW-DF2": -0.14, "RPBE": -0.18}, {"member": "none", "note": "Its own record lists a doubt. In its lowest product a fragment is also bonded to a further atom of the surface, and other members may have missed such a form.", "r²SCAN+rVV10": -0.13, "HSE06-D3(BJ)": -0.14, "rev-vdW-DF2": -0.46, "RPBE": -0.44}], "agreement": {"margin": 0.03, "all methods but RPBE": {"on_each_member's_sign": {"agree": 1, "disagree": 1}, "on_each_pair's_order": {"agree": 1, "disagree": 0}}, "all methods": {"on_each_member's_sign": {"agree": 1, "disagree": 1}, "on_each_pair's_order": {"agree": 1, "disagree": 0}}, "HSE06-D3(BJ) against r²SCAN+rVV10": {"on_each_member's_sign": {"agree": 2, "disagree": 0}, "on_each_pair's_order": {"agree": 1, "disagree": 0}, "mean_difference": -0.01, "mean_absolute_difference_as_percent_of_the_mean_size": 6.3, "mean_absolute_difference_in_changes_between_members_as_percent_of_their_mean_size": 0.0}, "rev-vdW-DF2 against r²SCAN+rVV10": {"on_each_member's_sign": {"agree": 1, "disagree": 1}, "on_each_pair's_order": {"agree": 1, "disagree": 0}, "mean_difference": -0.33, "mean_absolute_difference_as_percent_of_the_mean_size": 206.2, "mean_absolute_difference_in_changes_between_members_as_percent_of_their_mean_size": 0.0}, "RPBE against r²SCAN+rVV10": {"on_each_member's_sign": {"agree": 1, "disagree": 1}, "on_each_pair's_order": {"agree": 1, "disagree": 0}, "mean_difference": -0.34, "mean_absolute_difference_as_percent_of_the_mean_size": 212.5, "mean_absolute_difference_in_changes_between_members_as_percent_of_their_mean_size": 18.8}}}]}